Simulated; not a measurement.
{"formula": "CaO2", "space_group": "Pna2_1", "property": "refractive index and optical absorption", "method": {"name": "r²SCAN by independent particles, moved to HSE06's gap, without excitons, local fields, phonons or spin–orbit coupling", "program": "dft", "known_error": "In our tests on 54 crystals with direct gaps over 1.2 eV, it missed the refractive index measured below the gap by 3% on average, while Abbe numbers were about a quarter too high, and absorption near the edge was often only half the measured."}, "notes": ["Coordinates of k are in the reciprocal axes of the conventional cell.", "The remaining notes are on the crystal's structure and ground state.", "The gap in r²SCAN is typically 20 to 30% too narrow, by our tests."], "structure": {"cell": {"a": 7.035, "b": 3.581, "c": 5.908}, "sites": [["Ca", "4a", 0.1264, 0.1534, 0], ["O", "4a", 0.081, 0.3492, 0.3933], ["O", "4a", 0.1653, 0.1592, 0.5946]], "relaxed_in": "r²SCAN", "starting_structure": "a calculated one from the Open Quantum Materials Database"}, "values": {"refractive_index_at_long_wavelengths": 1.75, "electronic_permittivity": 3.05, "refractive_index_at_589_nm": 1.77, "refractive_index_at_589_nm_by_polarisation": {"along a": 1.74, "along b": 1.73, "along c": 1.82}, "birefringence_at_long_wavelengths": 0.086, "birefringence_at_589_nm": 0.091, "abbe_number": 51, "onset_of_direct_absorption_at_1_per_μm_eV": 5.89, "onset_above_band_gap_eV": 0.07, "onset_of_direct_absorption_at_10_per_μm_eV": 6.12, "direct_absorption_at_589_nm_per_μm": 0, "efficiency_of_an_ideal_solar_cell_0.5_μm_thick_by_direct_absorption_percent": 0.0}, "measured": ["Measured on CaO2 (tetragonal, I4/mmm): refractive index 1.895 (at 589 nm)."], "ground_state": {"method": "r²SCAN", "program": "dft", "energy_above_hull_meV_per_atom": 0, "magnetic_order": "none"}, "notes_on_the_results": {"notes": ["Every transition is moved up by 1.63 eV, which makes the least direct gap 5.85 eV, as in HSE06. The band gap in HSE06 is 5.83 eV, and without phonons nothing is absorbed between the two.", "The transition across r²SCAN's least direct gap, at a point near k = (0.5, 0.37, 0.4), is weak: its Kane energy 2|p|²/m is 0.04 eV, as a mean over polarisations (0.12 along a, 0.00 along b and 0.00 along c). No transition at that point up to 3.0 eV higher has a mean Kane energy of 1 eV.", "Some polarisation reaches 1 per μm at 5.86 eV, and at 6.02 eV all of them do, a spread of 0.16 eV. By axis, it is first reached at 5.86 eV along a, 5.92 eV along b and 6.02 eV along c.", "Up to 13 eV, the mean ε₂, smoothed, has peaks of 2.2 at 6.4 eV, 4.7 at 10.2 eV and 6.4 at 11.1 eV.", "The onsets share the error of HSE06's gap. In our tests on crystals other than halides to which it gave 4 to 6 eV, HSE06 missed 14 measured band gaps by 0.4 eV on average, nearly always too narrow, and 28 edges of absorption by as much, either way."]}, "run_times": {"this_property": ["HSE06 single point with band energies (12 atoms, 32 k-points, bands at 7 k-points): 22 s on 16 vCPUs (AMD EPYC).", "r²SCAN single point with independent-particle optics, 2 runs (12 atoms, 108 k-points): 18 s (1 k-point for the optics, 41 empty bands) and 2.7 min (54 empty bands) on 4 vCPUs (AMD EPYC).", "Together these used 18 vCPU-minutes."]}}